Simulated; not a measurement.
{"formula": "SrIrAl2", "space_group": "Cmcm", "property": "optical response and colour of a metal", "method": {"name": "r²SCAN", "program": "dft", "known_error": "In our tests on 21 metals, its reflectance near 633 nm missed the measured one by 4 percentage points in the median, but by 19 to 28 in copper, TiN and AuAl₂, and in an earlier test by 38 in VN."}, "notes": ["The spectrum is that of independent particles, without local fields or spin–orbit coupling. The free electrons' damping isn't calculated, but taken as 0.1 eV. The transitions between bands are smeared by 0.1 eV, and their lifetimes, which would smooth peaks and dips, are left out.", "A reflectance is a flat surface's at normal incidence, and the colour is that of its mirror reflection in daylight. They and ε are means over polarisations. The film is free-standing and has that mean ε, and the sunlight is AM1.5G. The sphere is far smaller than the wavelength, and a value for a range is a mean over photon energy.", "The lowest plasmon is taken as the first energy at which ε₁ rises through zero with an ε₂ under 2, or under 5 if that zero is sharp. The strongest peak of energy loss can lie far higher. Over 8 eV ε₁ often grazes zero, so the plasmon can be many eV wide, and another zero could have counted. Its energy hasn't been tested against measurement."], "structure": {"cell": {"a": 4.23, "b": 11.535, "c": 7.287}, "sites": [["Sr", "4c", 0, 0.0491, 0.25], ["Ir", "4c", 0, 0.7816, 0.25], ["Al", "8f", 0, 0.3134, 0.0631]], "relaxed_in": "r²SCAN", "starting_structure": "a calculated one from the Alexandria database"}, "values": {"unscreened_plasma_energy_of_free_electrons_eV": 4.24, "least_unscreened_plasma_energy_over_polarisations_eV": 1.92, "polarisation_of_plasmon_and_onset": "along a", "lowest_plasmon_eV": 13.85, "interband_onset_eV": null, "reflectance_percent": {"450 nm": 41, "550 nm": 45, "633 nm": 60, "650 nm": 62}, "permittivity_at_633_nm": {"ε1": -6.8, "ε2": 7.3}, "interband_ε2": {"0.5 eV": 48, "0.75 eV": 38, "1 eV": 26, "1.25 eV": 22, "1.5 eV": 19, "2 eV": 6.6, "3 eV": 6.3, "5 eV": 5.0}, "plasmonic_quality_−ε1/ε2_at_633_nm": 0.92, "colour_CIELAB": {"L*": 75, "a*": 5, "b*": 8, "C*": 9}, "sunlight_absorbed_by_an_opaque_piece_percent": 42, "daylight_through_a_10_nm_film_percent": 48, "width_of_hyperbolic_range_eV": 0.0, "absorption_of_a_small_sphere_in_water_um2_per_um3": {"400 to 700 nm": 29, "700 to 1350 nm": 6.4}, "mean_interband_ε2_from_800_to_2500_nm": 30}, "ground_state": {"method": "r²SCAN", "program": "dft", "energy_above_hull_meV_per_atom": 0, "magnetic_order": "none"}, "notes_on_the_results": {"notes": ["The free electrons' plasma energy is 4.24 eV (5.1 along a, 1.9 along b and 5.0 along c). The plasmon is given for light polarised along a, where the crystal conducts best. That polarisation's ε₁ first rises through zero at 3.64 eV, but with an ε₂ of 5.9 that is too damped to count as a plasmon. The lowest zero that is sharp, or has little loss, is the plasmon at 13.85 eV.", "Up to 8 eV, the mean ε₂ of the transitions between bands has local peaks of 8.3 at 2.4 eV and 7.5 at 3.7 eV. For light polarised along a, the ε₂ of the transitions between bands is already over 1 at 0.3 eV, the lowest energy that is looked at, so no onset is given. A clear window, in which it stays under 1 just above the plasmon, is looked for only where the plasmon lies under 5 eV.", "At 633 nm, by axis, ε is −14 + 6.3i along a, 1.2 + 7.6i along b and −7.9 + 8.0i along c. Depending on the polarisation, it reflects 81% along a, 35% along b and 65% along c, a contrast of 46 points.", "The absorption of a small sphere of it in water has no strong, clear peak between 0.5 and 5 eV, but rises to 71 μm² per μm³ by 5 eV. The sphere's plasmon needs ε₁ near −3.5 and a small ε₂.", "From 1.52 eV to 6.07 eV, ε₁ is negative for one polarisation and positive for another, and that is the widest of several such stretches. But to count as hyperbolic it has to be larger in size than ε₂ in both, and no such range is 0.05 eV wide. Within that stretch it comes nearest at 2.24 eV, where ε is −5.7 + 7.5i along a, 5.4 + 7.1i along b and −2.7 + 7.2i along c."]}, "run_times": {"this_property": ["r²SCAN single point with independent-particle optics (8 atoms, 320 k-points, 71 empty bands): 21 min on 4 vCPUs (AMD EPYC)."]}}